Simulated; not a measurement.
{"formula": "Cs3EuF6", "space_group": "R-3m", "property": "Bader charges", "method": {"name": "r²SCAN, with Bader's analysis of the density", "program": "our DFT code", "known_error": "In our tests on over 100 crystals, our DFT code's and VASP's mean charges of an element differed by 0.01 e in the median, and by about 0.3 e at most, in perchlorates, where our DFT code's match a calculation with all the electrons."}, "notes": ["A Bader charge is not an oxidation state: in a salt it's usually smaller, and in an alloy it also counts how the atoms share the space.", "Our own script averages the atoms' charges, and gives any maximum of the density on a bond between two like atoms of a non-metal or metalloid to those atoms.", "The remaining notes are on the crystal's structure and ground state.", "r²SCAN puts Eu's filled 4f levels too high, which narrows the gap of a compound of divalent Eu or closes it, and its volume can be 5% too small. It also binds trivalent Eu too weakly, by about 0.6 eV for each Eu atom beyond its usual error, in our test against measurement.", "Beside the open 4f shell of trivalent Ce, Eu or Yb, the gap in r²SCAN usually opens at the 4f levels, and was 4 to 8 times too narrow in our tests on five oxides.", "r²SCAN can choose the wrong magnetic order, or give one to a crystal that really has none."], "caution": "The crystal's structure or ground state is in some doubt; see the notes after the results.", "values": {"mean_charges_e": {"Cs": 0.92, "Eu": 2.24, "F": -0.83}, "mean_basin_volumes_Å3": {"Cs": 36.7, "Eu": 15.1, "F": 18.1}}, "structure": {"cell": {"a": 6.747, "c": 19.846}, "sites": [["Cs", "3a", 0, 0, 0], ["Cs", "6c", 0, 0, 0.2187], ["Eu", "3b", 0, 0, 0.5], ["F", "18h", 0.1608, 0.8392, 0.5603]], "relaxed_in": "r²SCAN", "starting_structure": "a guess, made by putting other elements into another crystal's structure, and relaxing or resizing it with learned potentials"}, "ground_state": {"method": "r²SCAN", "program": "our DFT code", "energy_above_hull_meV_per_atom": 20, "magnetic_order": "ferromagnetic", "kind_of_order_is_decided_in_this_method": false}, "notes_on_the_results": {"notes": ["The basins leave out 10% of the cell, where the density is under 0.001 electrons per bohr³.", "The remaining notes are on the crystal's structure and ground state.", "The crystal's relaxation moved far from the starting structure.", "The crystal's relaxation began in space group Fm-3m with 10 atoms in the primitive cell, and didn't keep that symmetry.", "The crystal lies 20 meV per atom above another structure of this formula, one built by analogy in space group P2_1/c.", "Its Eu has a moment of about 6 μB, which marks it as trivalent, or nearly so. The real trivalent ion has no moment in its ground state, since its orbital moment, which is left out here, cancels its spin. r²SCAN also puts its one empty majority-spin 4f level at or just above the Fermi level, which closes any real gap or makes it far too narrow.", "The magnetic order is undecided, since the lowest states are too close to rank with confidence."]}, "run_times": {"this_property": ["Our DFT code, r²SCAN single point with Bader charges (10 atoms, 200 k-points, spin-polarised): 70 s on 4 vCPUs (Intel Xeon)."]}}